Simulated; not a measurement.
{"material": "amorphous In₅₃Sn₂₇Zn₂₀ oxide", "family": "amorphous oxide semiconductors", "design": {"base": "In", "second": "Zn", "second_percent": 20, "third": "Sn", "third_percent": 27, "fourth": null, "fourth_percent": 0}, "nominal_atomic_percent": {"In": 20.91, "O": 60.55, "Sn": 10.65, "Zn": 7.89}, "method": "The learned potential PET-MAD-S 1.6 cooled 6 melts of about 102 atoms (starting temperature 3300 to 3900 K) at 73 to 710 K/ps, with its pressure corrected to DFT's, to 45% of their starting temperature, and then to 300 K in a few ps. r²SCAN+rVV10 then relaxed each glass's atoms and volume at 0 K. Springs kept the hot anions from pairing. So fast a quench leaves more disorder than a real glass has, and the composition may really crystallise or unmix. VASP then calculated the cells in r²SCAN+rVV10 at one k-point, without spin. A cell counts as relaxed if no force is over 0.15 eV/Å. A learned potential proposes how the ions follow a strain or a field, and directions in which it slides are pinned. That can leave one cell's modulus a fifth too high. The moduli are Voigt's averages, an upper bound. Neighbours are counted within 1.32 times the cation's usual distance to its three nearest anions, and their means are over the cations. The mean bond length averages each kind of bond's median. The formation energy is from the elements' crystals and molecules, whose runs had their own cutoff and k-meshes, with no correction. The electrons' responses are plain r²SCAN's. ε∞ is from our DFT code, by perturbation theory on a 3×3×3 mesh, with the cells as VASP had relaxed them. The ions' part of κ is VASP's, with Born charges from a finite field at one k-point. The spectrum is VASP's, of independent electrons on a 3×3×3 mesh, with the empty bands raised by HSE06's shift. Tauc's line is fitted where α is 30,000 to 200,000 per cm, and no gap is given where it ends well below the cells' lowest transitions. The index is at 633 nm, from our DFT code's ε∞, with that spectrum's dispersion.", "check_against_measurements": {"summary": "Against measurements on dense films and bulk glasses of oxides and oxynitrides, this method's mean error, and its root-mean-square error in a change, were: density 1% low and 5% (45 cases); Young's modulus 18% low and 21% (29 cases); index 1% high and 3% (34 cases); dielectric constant κ 3% low and 37% (76 cases); Tauc gap 13% low and 23% (31 cases, and 1 with no value). Over amorphous materials of all sorts, they were 1% high and 2% for 50 bond lengths, and 1% high and 13% for 53 coordination numbers. No formation energy or thermal conductivity was compared. Those cases had ε∞ from VASP's finite field at one k-point, so the index and κ with our DFT code's ε∞ haven't been compared with measurements.", "properties": {"density": {"bar": "met", "least_change_taken_as_resolved": "12%"}, "Young's modulus": {"bar": "missed, with an error in a change of 21% (23% among films), against a bar of 11% and 64% for predicting no change", "least_change_taken_as_resolved": "26%"}, "refractive index": {"bar": "missed, with an error in a change of 4.1% among films, against a bar of 3.5% and 19% for predicting no change", "least_change_taken_as_resolved": "7%"}, "dielectric constant κ": {"bar": "missed, with an error in a change of 37% (45% among films), against a bar of 15% and 90% for predicting no change", "least_change_taken_as_resolved": "57%"}, "mean bond length": {"bar": "missed, with an error in a change of 2.7% among films, against a bar of 2% and 22% for predicting no change", "least_change_taken_as_resolved": "4%"}, "mean coordination number": {"bar": "missed, with an error in a change of 13% (15% among films), against a bar of 10% and 69% for predicting no change", "least_change_taken_as_resolved": "17%"}}}, "density_g_per_cm3": {"mean": 6.62, "standard_error": 0.059, "cells": 6}, "youngs_modulus_gpa": {"mean": 112.641, "standard_error": 7.406, "cells": 6}, "refractive_index": {"mean": 2.172, "standard_error": 0.011, "cells": 4}, "static_dielectric_constant": {"mean": 15.085, "standard_error": 0.793, "cells": 4}, "mean_coordination": {"mean": 5.436, "standard_error": 0.062, "cells": 6}, "mean_bond_length_angstrom": {"mean": 2.106, "standard_error": 0.005, "cells": 6}, "formation_energy_ev_per_atom": {"mean": -1.744, "standard_error": 0.008, "cells": 6}, "reuss_lower_bound_on_youngs_modulus_gpa": 106.182, "neighbours": {"In": {"O": {"number": 5.625, "median_distance_angstrom": 2.158}}, "O": {"In": {"number": 1.946, "median_distance_angstrom": 2.158}, "Sn": {"number": 1.022, "median_distance_angstrom": 2.065}, "Zn": {"number": 0.573, "median_distance_angstrom": 2.004}}, "Sn": {"O": {"number": 5.815, "median_distance_angstrom": 2.065}}, "Zn": {"O": {"number": 4.417, "median_distance_angstrom": 2.004}}}, "notes_on_the_results": {"remarks": ["1 of the 6 melts showed Bragg peaks at first, and ended amorphous only when cooled again, faster.", "HSE06's highest filled and lowest empty levels at Γ, which may be a defect's, lie 2.21, 2.20, 2.04, 2.12 eV apart in the cells. It puts the six levels on each side of the gap 1.14 eV further apart, on average, than r²SCAN does.", "No Tauc gap is given, since the fitted line ends below the cells' lowest transitions.", "The cells' own indices are 2.182, 2.140, 2.178, 2.187, and those cells' mean density is 6.574 g/cm³."]}, "run_times": ["r²SCAN response to a field in our DFT code, 4 runs (96 to 104 atoms): 29 to 34 s each on one H100."]}